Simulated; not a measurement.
{"formula": "CuNb2O6", "space_group": "P2_1/c", "property": "lattice thermal conductivity", "of": {"temperature_K": 300}, "method": {"name": "the phonons' Boltzmann equation with three-phonon, four-phonon and isotope scattering but none by spins, and wave-like tunnelling between branches, on forces from r²SCAN", "program": "The DFT code, phono3py 4.13 and FourPhonon 1.3, with our own scripts for the force constants", "known_error": "In our test of r²SCAN near 300 K on 44 crystals that are bonded in three dimensions, it lay typically 13% above single crystals' measured values and 50% above polycrystals', and one in ten was off by a factor of 2. None of those was a metal or a magnet, or held hydrogen."}, "notes": ["The conductivity is a mean over directions, for the perfect lattice as it is at 0 K, whether or not that survives to this temperature.", "The force constants were fitted to the forces in 36 randomly displaced supercells, with Born charges found by perturbation theory with PBEsol+U, on the crystal as relaxed in that, with a U of 7 eV on Cu.", "The forces are those of the antiferromagnetic state that was calculated, at 0 K. Heat that the spins carry is left out, and so is their scattering of phonons. That scattering would lower the lattice's part, above all where the spins are disordered. In our test at 300 K, MnF₂, MnO and MnTe, and NiO and Fe₂O₃ with a U, came out at 0.7 to 1.4 times their measured conductivities, but Cr₂O₃ at 3.4 times.", "The strongest bonds set the cubic forces' share, which says little of a loosely held atom.", "The carriers' medians are weighted by the heat that each mode carries, and that of the free path needn't be the product of the other two. These medians follow whichever modes still carry the heat, so more scattering can raise them.", "The carriers' speed along a direction is only its part that way, and the figures that name no direction are of the mean.", "Branches are counted from the lowest at each wavevector.", "The phonons' mesh has 147 wavevectors, and a listed mode's share of the heat is that of all its equivalent wavevectors together. The modes nearest Γ also stand for the longer waves that the mesh misses, so their shares, and those of the lowest frequencies, depend on the mesh.", "Tunnelling between branches is in the conductivity, and is left out of the shares of the heat and of the medians.", "The grains' walls are taken to scatter every phonon. The values by axis within one grain have the bulk crystal's tunnelling.", "An element's sites are numbered in the order in which the structure lists them.", "The heat capacity and the diffusivity too are the vibrations' alone.", "Wavevectors q are in the reciprocal axes of the conventional cell.", "The remaining notes are on the crystal's structure and ground state.", "r²SCAN can choose the wrong magnetic order, or give one to a crystal that really has none."], "caution": "The crystal's structure or ground state is in some doubt; see the notes after the results.", "values": {"conductivity_W_per_m_K": 4.0, "conductivity_by_axis_W_per_m_K": {"a": 5.7, "b": 2.8, "c": 3.6}, "principal_conductivities_W_per_m_K": [2.8, 3.5, 5.8], "isotopically_pure_conductivity_W_per_m_K": 4.1, "conductivity_in_100_nm_grains_W_per_m_K": 3.1, "conductivity_by_axis_within_one_100_nm_grain_W_per_m_K": {"a": 4.4, "b": 2.2, "c": 2.7}, "frequency_below_which_heat_is_carried_in_100_nm_grains_cm-1": {"50%": 76, "90%": 259}, "percent_of_heat_by_the_lowest_three_branches_in_100_nm_grains": 51, "lattice_thermal_diffusivity_mm2_per_s": 1.5, "isochoric_heat_capacity_MJ_per_m3_K": 2.74, "heat_carriers": {"median_free_path_nm": 24, "median_speed_km_per_s": 2.7, "median_lifetime_ps": 8.4, "percent_of_heat_capacity_that_carries_half_the_heat": 0.73}, "heat_carriers_along_the_best_direction": {"median_speed_km_per_s": 2.2, "median_lifetime_ps": 7.2, "percent_of_heat_capacity_that_carries_half_the_heat": 0.7}, "heat_carriers_along_the_worst_direction": {"median_speed_km_per_s": 1.7, "median_lifetime_ps": 12, "percent_of_heat_capacity_that_carries_half_the_heat": 0.31}, "frequency_below_which_heat_is_carried_cm-1": {"50%": 61, "90%": 212}, "percent_of_heat_by_frequency_cm-1": {"0 to 50": 40, "50 to 100": 34, "100 to 150": 9, "150 to 200": 7, "200 to 250": 3, "250 to 300": 2, "300 to 350": 2, "over 350": 4}, "percent_of_heat_by_branch": {"1": 25, "2": 24, "3": 13, "4": 5, "5": 5, "6": 2, "7 to 108": 27}, "modes_that_carry_the_most_heat": [{"branch": 1, "at": "q = (0, 1/3, 1/7)", "equivalent_wavevectors": 4, "frequency_cm-1": 32, "speed_km_per_s": 2.8, "lifetime_ps": 47, "percent_of_heat": 4.6}, {"branch": 2, "at": "q = (0, 1/3, 0)", "equivalent_wavevectors": 2, "frequency_cm-1": 29, "speed_km_per_s": 3.6, "lifetime_ps": 35, "percent_of_heat": 3.2}, {"branch": 3, "at": "q = (1/7, 0, 0)", "equivalent_wavevectors": 2, "frequency_cm-1": 60, "speed_km_per_s": 5.5, "lifetime_ps": 13, "percent_of_heat": 3.2}, {"branch": 1, "at": "q = (1/7, 0, 0)", "equivalent_wavevectors": 2, "frequency_cm-1": 33, "speed_km_per_s": 3.4, "lifetime_ps": 29, "percent_of_heat": 2.8}, {"branch": 1, "at": "q = (1/7, 1/3, 0)", "equivalent_wavevectors": 4, "frequency_cm-1": 38, "speed_km_per_s": 3.1, "lifetime_ps": 21, "percent_of_heat": 2.8}, {"branch": 2, "at": "q = (0, 0, 1/7)", "equivalent_wavevectors": 2, "frequency_cm-1": 29, "speed_km_per_s": 3.5, "lifetime_ps": 32, "percent_of_heat": 2.8}, {"branch": 2, "at": "q = (1/7, 1/3, 0)", "equivalent_wavevectors": 4, "frequency_cm-1": 41, "speed_km_per_s": 3.2, "lifetime_ps": 19, "percent_of_heat": 2.6}, {"branch": 3, "at": "q = (0, 0, 1/7)", "equivalent_wavevectors": 2, "frequency_cm-1": 44, "speed_km_per_s": 5.1, "lifetime_ps": 14, "percent_of_heat": 2.5}], "heat_capacity_weighted_anharmonic_linewidth_percent_of_frequency": 2.1, "cubic_forces_at_classical_thermal_displacements_percent_of_harmonic": 15, "four_phonon_percent_of_heat_carrying_phonons_scattering": 11, "tunnelling_percent_of_conductivity": 15}, "structure": {"cell": {"a": 4.999, "b": 14.221, "c": 5.786, "beta": 92.35}, "sites": [["Cu", "4e", 0.2497, 0.0023, 0.1537], ["Nb", "4e", 0.2372, 0.6584, 0.2084], ["Nb", "4e", 0.2707, 0.1623, 0.6517], ["O", "4e", 0.0511, 0.5987, 0.9321], ["O", "4e", 0.073, 0.5773, 0.4068], ["O", "4e", 0.0978, 0.246, 0.3452], ["O", "4e", 0.4012, 0.7449, 0.9133], ["O", "4e", 0.4443, 0.0789, 0.8397], ["O", "4e", 0.4363, 0.0967, 0.3562]], "relaxed_in": "r²SCAN", "starting_structure": "a measured one from the Crystallography Open Database"}, "ground_state": {"method": "r²SCAN", "program": "dft", "energy_above_hull_meV_per_atom": 2, "magnetic_order": "antiferromagnetic"}, "notes_on_the_results": {"notes": ["The direction of the lowest principal value lies along b.", "The conductivity would be 11% higher without four-phonon scattering, and unchanged in the relaxation-time approximation.", "Our own correction for the longest sound waves, which phono3py's mesh samples poorly, gives 15% of the conductivity.", "Tunnelling isn't calculated again for the mean values without four-phonon scattering, with one isotope of each element and in grains, but is held at 0.61 W/(m K).", "By the fitted force constants, the lowest optical mode at Γ is 60 cm⁻¹, moving the atoms mostly along c, with 69% of its kinetic energy on Nb (35% on Nb1 and 34% on Nb2) and 29% on O; and the lowest mode of the waves that double the cell, at q = (0, 1/2, 0), is 30 cm⁻¹, moving the atoms mostly along c, with 55% of its kinetic energy on Nb (29% on Nb1 and 26% on Nb2), 28% on O and 17% on Cu. Under 40 cm⁻¹ the fit can be off by tens of cm⁻¹, and can hide a weak instability.", "A separate calculation of its harmonic spectrum, by frozen waves, found no imaginary mode at its own wavevectors.", "The remaining notes are on the crystal's structure and ground state.", "Without a U, the gap in r²SCAN of a compound with moments on an open d shell can be several times too narrow."]}, "run_times": {"this_property": ["Drawing of randomly displaced supercells: 9 s on 4 vCPUs (AMD EPYC).", "r²SCAN single point, 38 runs (spin-polarised): from 1.9 min (216 atoms, 3 k-points) to 5.5 min (288 atoms, 4 k-points) on 16 vCPUs (AMD EPYC), summing to 2.3 h.", "r²SCAN single point, 2 runs (360 atoms, 2×2×2 k-mesh, spin-polarised): 15 min each on 32 vCPUs (Intel Xeon).", "PBEsol+U single point, 3 runs (72 atoms, spin-polarised): from 18 s (12 k-points) to 48 s (48 k-points) on 16 vCPUs (AMD EPYC), summing to 88 s.", "PBEsol+U search for the lowest filling of the orbitals (72 atoms, 4 k-points, spin-polarised, light settings): 2.1 min on 16 vCPUs (AMD EPYC).", "PBEsol+U relaxation (72 atoms, 12 k-points, spin-polarised, 6 steps): 52 s on 16 vCPUs (AMD EPYC).", "PBEsol+U single point with band energies, 3 runs (72 atoms, 48 k-points, spin-polarised): from 67 s (bands at 10 k-points) to 1.9 min (bands at 50 k-points) on 16 vCPUs (AMD EPYC), summing to 4.7 min.", "PBEsol+U DFPT permittivity and Born charges with their ground state (72 atoms, 20 k-points, 24-point k-mesh for the field's response in a reduced basis, spin-polarised): 30 min on 32 vCPUs (AMD EPYC).", "phono3py and FourPhonon, phonon Boltzmann transport with three-phonon scattering and randomly sampled four-phonon processes, after a fit of force constants to given forces (36 atoms, 147 three-phonon q-points): 21 min on 16 vCPUs (AMD EPYC).", "Together these used 76 vCPU-hours."]}}